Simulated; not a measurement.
{"formula": "C5H6N10O", "space_group": "P-1", "property": "orbital make-up of the electronic states", "method": {"name": "r²SCAN+rVV10, with Löwdin's projections of the states", "program": "our DFT code", "known_error": "In our tests on 61 crystals, our DFT code and VASP agreed within 0.05 eV on a centre and 1 point on a share nine times in ten, but another choice of orbitals often changes a share by 10 to 60% of itself, and typically moves a centre by 0.1 eV, or by 0.3 for an early metal's d and 0.7 for a metal's p."}, "notes": ["Our DFT code projects the states on free atoms' orbitals, made orthogonal by Löwdin's method, and our own script averages over energy, so counts and shares are approximate.", "A shell's centre is the mean energy of the middle 80% of its filled states, over all its element's atoms, and its marks are the means around their 10% and 90% points. Its count includes its share of the bonds, so a formally empty shell has one too.", "Energies are from the valence-band top, and states are counted down to −12 eV. A shell may have gaps between its marks, so its centre is a mean and needn't be a level. Weight in a distant band can pull a mark far out, and the centre too.", "The shares of the highest filled and the lowest empty state are means over any states that are degenerate with them. Those within 0.3 eV can differ, since a flatter band nearby can outweigh that state.", "The rest of the states lies in shells that aren't named, such as most elements' outer s, or in no orbital, as between the atoms.", "The remaining notes are on the crystal's structure and ground state.", "In a crystal of molecules, the gap in r²SCAN+rVV10 was typically 35 to 45% narrower than by G₀W₀ in our tests."], "caution": "Some of these results are doubtful; see the notes after them.", "values": {"filled_shells": {"C 2p": {"electrons_per_atom": 2.1, "centre_eV": -6.55, "lower_mark_eV": -11.1, "upper_mark_eV": -1.9}, "H 1s": {"electrons_per_atom": 0.5, "centre_eV": -7.68, "lower_mark_eV": -10.3, "upper_mark_eV": -4.7}, "O 2p": {"electrons_per_atom": 3.8, "centre_eV": -6.03, "lower_mark_eV": -10.2, "upper_mark_eV": -2.4}, "N 2p": {"electrons_per_atom": 3.5, "centre_eV": -5.15, "lower_mark_eV": -10.1, "upper_mark_eV": -1.2}}, "shares_within_0.3_eV_of_the_valence_band_top_percent": {"N 2p": 79, "C 2p": 16, "H 1s": 1, "O 2p": 1, "the rest": 3}, "shares_within_0.3_eV_of_the_conduction_band_bottom_percent": {"N 2p": 62, "C 2p": 21, "O 2p": 14, "the rest": 3}, "shares_of_the_highest_filled_state_percent": {"N 2p": 79, "C 2p": 15, "O 2p": 1, "H 1s": 1, "the rest": 3}, "shares_of_the_lowest_empty_state_percent": {"N 2p": 61, "C 2p": 21, "O 2p": 16, "the rest": 3}}, "structure": {"cell": {"a": 6.743, "b": 8.048, "c": 8.45, "alpha": 109.57, "beta": 109.63, "gamma": 92.27}, "sites": [["C", "2i", 0.039, 0.4064, 0.2077], ["C", "2i", 0.0378, 0.8311, 0.3541], ["C", "2i", 0.067, 0.7665, 0.498], ["C", "2i", 0.1616, 0.1583, 0.7723], ["C", "2i", 0.2203, 0.6859, 0.7277], ["H", "2i", 0.2335, 0.4906, 0.1107], ["H", "2i", 0.3385, 0.3687, 0.2411], ["H", "2i", 0.369, 0.2875, 0.7166], ["H", "2i", 0.4772, 0.2411, 0.9059], ["H", "2i", 0.4563, 0.7095, 0.4804], ["H", "2i", 0.4898, 0.087, 0.3616], ["O", "2i", 0.1018, 0.9405, 0.1763], ["N", "2i", 0.0051, 0.666, 0.6794], ["N", "2i", 0.0951, 0.2857, 0.465], ["N", "2i", 0.1192, 0.0897, 0.8808], ["N", "2i", 0.1443, 0.573, 0.9002], ["N", "2i", 0.1948, 0.8921, 0.319], ["N", "2i", 0.2403, 0.4588, 0.2201], ["N", "2i", 0.2628, 0.7519, 0.6114], ["N", "2i", 0.3141, 0.6314, 0.8589], ["N", "2i", 0.3612, 0.2008, 0.7785], ["N", "2i", 0.4667, 0.7801, 0.6089]], "relaxed_in": "r²SCAN+rVV10", "starting_structure": "a measured one from the Crystallography Open Database"}, "ground_state": {"method": "r²SCAN+rVV10", "program": "our DFT code", "energy_above_hull_meV_per_atom": 375, "magnetic_order": "none"}, "notes_on_the_results": {"notes": ["What a shell has below the lowest energy that is counted, as in the 2s bands of N, O and F, is left out, so its count can be short. That limit may run through a band here, so the marks and centres of C 2p, H 1s, O 2p and N 2p may depend on it."]}, "run_times": {"this_property": ["Our DFT code, r²SCAN+rVV10 single point with density of states (44 atoms, 4×4×4 k-mesh, 576-point k-mesh for the density of states): 2.1 min on 16 vCPUs (AMD EPYC)."]}}